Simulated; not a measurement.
{"formula": "CdSiP2", "space_group": "I-42d", "property": "sound speeds, the Debye temperature, and rough estimates of the thermal conductivity", "method": {"name": "Christoffel's equation for sound, starting from the crystal as relaxed in LDA", "program": "dft", "run_in": "LDA", "by_quantity": ["Debye temperature, longitudinal speed of sound, transverse speed of sound: LDA, from the elastic constants"], "in_general": "The elastic constants, from strained cells in the ground state's own method, give the speeds and the Debye temperature. Cahill's model gives the conductivity of a glass, and Slack's formula a rough one for the crystal, with no scattering calculated and the anharmonicity guessed from Poisson's ratio. In our test on 51 measured crystals, with r²SCAN's elastic constants, Slack's was typically off by a factor of 2.6, either way. The ground state's own program gives the stresses. Our own scripts fit the elastic constants to them, and apply the published formulas."}, "values": {"longitudinal_sound_speed_of_a_polycrystal_in_km/s": 5.93, "shear_sound_speed_of_a_polycrystal_in_km/s": 3.22, "Debye_mean_of_the_sound_speeds_in_km/s": 3.56, "highest_sound_speed_in_any_direction_in_km/s": 6.31, "lowest_sound_speed_in_any_direction_in_km/s": 2.53, "acoustic_impedance_of_a_polycrystal_in_MRayl": 24.5, "Debye_temperature_from_the_elastic_constants_in_K": 388, "least_lattice_thermal_conductivity_at_300_K_by_Cahill's_model_in_W/(m_K)": 0.82, "lattice_thermal_conductivity_at_300_K_by_Slack's_formula_in_W/(m_K)": 7.1}, "structure": {"cell": {"a": 5.587, "c": 10.457}, "sites": [["Cd", "4a", 0, 0, 0], ["Si", "4b", 0, 0, 0.5], ["P", "8d", 0.2909, 0.25, 0.125]], "relaxed_in": "LDA", "starting_structure": "a calculated one from the Open Quantum Materials Database"}, "notes_on_the_results": {"notes": ["Sound, from the elastic constants by the DFT code's LDA: in a polycrystal 5.93 km/s lengthwise and 3.22 in shear, from a bulk modulus of 88.1 GPa, a shear modulus of 42.8 GPa and a density of 4.12 g/cm³. Its acoustic impedance is 24.5 MRayl.", "The three waves' speeds in km/s are 5.63, 3.72 and 3.69 along a; 5.32, 3.72 and 3.72 along c. Over all directions they range from 2.53 to 6.31.", "Debye temperature: 388 K, from a mean speed of 3.56 km/s, which is over the single crystal's directions and weights the slowest waves most.", "Cahill's model gives 0.82 W/(m K) at 300 K for the conductivity that its lattice would have as a glass, which is roughly the least that it could have.", "Slack's formula gives 7.1 W/(m K) at 300 K, for 8 atoms in the primitive cell and a Grüneisen parameter of 1.72, which is only guessed from Poisson's ratio, 0.29. No scattering of phonons was calculated."]}, "run_times": {"this_calculation": ["LDA relaxation in a fixed cell for the elastic constants, 5 runs (8 atoms, 147 k-points): from 8 s (2 steps) to 37 s (5 steps) on 4 vCPUs, summing to 2.2 min."]}}